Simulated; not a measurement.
{"material": "amorphous Zr₀.₆Ta₀.₄O₂.₂ on 4H-SiC", "family": "amorphous insulators on GaN and silicon carbide", "design": {"channel": "4H-SiC", "host": "Zr", "guest": "Ta", "share": 0.4, "nitrogen": 0}, "what": "one cell of amorphous Zr₀.₆Ta₀.₄O₂.₂", "formula": "Ta12Zr18O66", "method": "Quenched from the melt with the learned potential PET-MAD, which also gave the vibrations, and relaxed with its cell in r²SCAN (our DFT code). The gap with vibrations is from one snapshot, so its difference from the gap at rest is noisy. A gap is at Γ. It passes over one filled level for every 20 anions, and up to as many empty ones that are spread over fewer than ten atoms. The optical permittivity is from r²SCAN in VASP.", "check_against_measurements": {"summary": "Barriers for holes were compared with 18 photoemission values from three groups, mostly of simple oxides on GaN. A change of insulator within one group's values was 0.63 eV off, against 1.03 eV for predicting no change, but among the metal oxides alone it was hardly better than predicting no change. Barriers for electrons failed the same check (1.6 eV off, no better than no change), and oxynitrides, the interface's own dipole and the other properties are unchecked.", "properties": {"barrier for holes": {"bar": "missed, with an error in a change of 0.63 eV, where 0.5 was allowed and predicting no change gives 1.03", "least_change_taken_as_resolved": "0.65 eV"}}, "failed": {"barrier for electrons": "an error in a change of 1.63 eV, against a bar of 0.50 and 1.60 for predicting no change"}}, "known_limit": "Against 12 measured cases on GaN and SiC, ten of this method's conduction edges were within about 0.8 eV, as often high as low. MgO's was about 3 eV too low, and that of an oxide of Al and Ti 1.5 eV too high. So a change in the barrier for electrons between insulators was no better than predicting none.", "caveats": ["By our own rule, a cell is partly crystallised if its cations' strongest Bragg peak is over half a perfect crystal's. Glassy ones have 0.15 to 0.4 of it, and some lie between.", "The hybrid's gaps of these glasses can miss those of real films by about 2 eV either way. Silica's is 9.9 eV against a measured 8.9 (Afanas'ev and Stesmans, 2000), and MgO's barriers on GaN are 2.3 eV for holes and 0.1 for electrons, against a measured 1.2 and 2.8 (Supardan and colleagues, 2019)."], "quench_ps": 14.1, "partly_crystallised": false, "density_g_cm3": 6.341, "optical_permittivity_zz": 4.523, "gap_ev": {"r2scan": 3.945, "hse06": 5.006, "dielectric_dependent_pbe0": 5.507, "dielectric_dependent_pbe0_with_vibrations": 4.935}, "cations": {"Ta": {"anions_around": 5.75, "median_bond_angstrom": 1.964}, "Zr": {"anions_around": 6.556, "median_bond_angstrom": 2.149}}, "largest_force_left_ev_angstrom": 0.125, "structure_from_learned_potential": {"lattice_angstrom": [[11.006, 0.0, 0.0], [0.0, 11.006, 0.0], [0.0, 0.0, 11.006]], "sites_fractional": [["O", 0.4962, 0.0565, 0.6006], ["Zr", 0.0854, 0.6199, 0.3757], ["O", 0.2588, 0.867, 0.2066], ["O", 0.0309, 0.8936, 0.6612], ["Zr", 0.0316, 0.0664, 0.0283], ["Zr", 0.0862, 0.7766, 0.1129], ["O", 0.1935, 0.0832, 0.1367], ["O", 0.576, 0.9069, 0.7932], ["O", 0.5837, 0.6475, 0.4335], ["O", 0.1039, 0.3166, 0.8138], ["Ta", 0.8463, 0.3096, 0.1751], ["O", 0.1445, 0.287, 0.4652], ["Zr", 0.3113, 0.6916, 0.8386], ["O", 0.9431, 0.5525, 0.2723], ["O", 0.6902, 0.2316, 0.5503], ["Ta", 0.1971, 0.4118, 0.9248], ["Ta", 0.7383, 0.3388, 0.6681], ["O", 0.4475, 0.6149, 0.1491], ["Zr", 0.9102, 0.9197, 0.3276], ["O", 0.7122, 0.4765, 0.538], ["O", 0.4655, 0.3864, 0.2202], ["Ta", 0.264, 0.388, 0.532], ["O", 0.16, 0.7113, 0.5227], ["O", 0.0942, 0.8916, 0.9645], ["O", 0.8084, 0.7608, 0.3883], ["O", 0.7852, 0.8339, 0.847], ["O", 0.5728, 0.4136, 0.7052], ["O", 0.0583, 0.0545, 0.3566], ["O", 0.3123, 0.5097, 0.8441], ["O", 0.46, 0.1465, 0.1399], ["Ta", 0.4336, 0.9875, 0.7334], ["O", 0.3954, 0.5234, 0.5764], ["O", 0.2966, 0.2709, 0.6651], ["O", 0.8361, 0.443, 0.7848], ["O", 0.7535, 0.0087, 0.6606], ["O", 0.2385, 0.4957, 0.3811], ["O", 0.2572, 0.0154, 0.7043], ["O", 0.2403, 0.9301, 0.4677], ["O", 0.6872, 0.6478, 0.2221], ["Zr", 0.6139, 0.5002, 0.1273], ["Ta", 0.6435, 0.7926, 0.326], ["Ta", 0.5586, 0.5571, 0.5774], ["O", 0.7361, 0.1875, 0.1549], ["O", 0.9678, 0.2328, 0.0819], ["O", 0.2488, 0.7146, 0.0061], ["Zr", 0.7958, 0.5587, 0.3667], ["O", 0.7406, 0.9292, 0.2499], ["Zr", 0.3944, 0.7986, 0.0931], ["Zr", 0.6703, 0.0517, 0.5114], ["O", 0.598, 0.8894, 0.4551], ["O", 0.9422, 0.5727, 0.5013], ["O", 0.1536, 0.7441, 0.7738], ["O", 0.1716, 0.6302, 0.2051], ["O", 0.3749, 0.9402, 0.9785], ["O", 0.4137, 0.319, 0.4505], ["Zr", 0.3273, 0.1104, 0.0106], ["Ta", 0.2148, 0.9998, 0.314], ["O", 0.71, 0.4194, 0.2668], ["O", 0.4572, 0.1199, 0.8435], ["O", 0.6947, 0.6255, 0.9577], ["Ta", 0.1716, 0.1725, 0.7361], ["O", 0.5279, 0.8668, 0.2059], ["O", 0.5893, 0.1376, 0.344], ["O", 0.324, 0.1266, 0.3347], ["O", 0.1531, 0.4801, 0.6286], ["O", 0.6027, 0.6669, 0.7011], ["Ta", 0.1878, 0.845, 0.6189], ["O", 0.9053, 0.3335, 0.5962], ["O", 0.0461, 0.138, 0.6368], ["O", 0.9303, 0.6512, 0.7713], ["O", 0.5622, 0.3951, 0.9823], ["O", 0.8475, 0.0585, 0.4379], ["O", 0.4793, 0.7324, 0.9265], ["Zr", 0.7414, 0.0357, 0.8346], ["O", 0.0571, 0.5062, 0.9409], ["Zr", 0.9804, 0.8287, 0.8323], ["O", 0.9506, 0.7135, 0.0081], ["Zr", 0.3091, 0.5074, 0.2094], ["O", 0.8051, 0.4393, 0.0616], ["O", 0.916, 0.2999, 0.3306], ["O", 0.916, 0.0272, 0.8838], ["O", 0.0467, 0.7927, 0.3118], ["Zr", 0.5049, 0.308, 0.8455], ["Zr", 0.6209, 0.0429, 0.1576], ["Zr", 0.9777, 0.5054, 0.6631], ["Ta", 0.6366, 0.7459, 0.848], ["O", 0.9732, 0.942, 0.1547], ["Ta", 0.457, 0.2349, 0.3105], ["O", 0.1669, 0.1116, 0.9027], ["O", 0.3619, 0.8155, 0.6983], ["O", 0.6542, 0.0061, 0.9937], ["O", 0.3326, 0.2836, 0.9245], ["Zr", 0.9768, 0.2011, 0.4708], ["O", 0.224, 0.4011, 0.0955], ["Zr", 0.8783, 0.5572, 0.936], ["O", 0.6858, 0.2263, 0.8012]]}, "structure_after_r2scan": {"lattice_angstrom": [[10.865, -0.119, -0.28], [-0.119, 10.985, 0.131], [-0.28, 0.131, 10.693]], "sites_fractional": [["O", 0.5376, 0.0551, 0.6537], ["Zr", 0.1016, 0.5851, 0.3898], ["O", 0.2579, 0.8887, 0.1832], ["O", 0.0158, 0.8767, 0.5506], ["Zr", 0.0209, 0.0679, 0.0177], ["Zr", 0.0845, 0.7736, 0.1214], ["O", 0.1893, 0.1158, 0.1275], ["O", 0.5776, 0.9087, 0.8282], ["O", 0.5742, 0.6391, 0.4146], ["O", 0.0939, 0.3261, 0.7937], ["Ta", 0.8627, 0.3253, 0.1843], ["O", 0.1498, 0.2426, 0.5403], ["Zr", 0.2727, 0.6974, 0.8253], ["O", 0.9535, 0.503, 0.2854], ["O", 0.7536, 0.1976, 0.5853], ["Ta", 0.2243, 0.4172, 0.8823], ["Ta", 0.7502, 0.348, 0.6724], ["O", 0.445, 0.6129, 0.1455], ["Zr", 0.9292, 0.8993, 0.3623], ["O", 0.7131, 0.4746, 0.5325], ["O", 0.4578, 0.38, 0.2265], ["Ta", 0.2753, 0.3728, 0.5329], ["O", 0.1954, 0.7046, 0.5197], ["O", 0.0223, 0.8831, 0.9587], ["O", 0.8019, 0.7544, 0.4122], ["O", 0.7812, 0.7815, 0.8863], ["O", 0.5797, 0.4189, 0.6954], ["O", 0.0556, 0.0607, 0.3842], ["O", 0.3635, 0.5148, 0.8429], ["O", 0.4644, 0.1307, 0.1547], ["Ta", 0.4213, 0.986, 0.7626], ["O", 0.3891, 0.5217, 0.5622], ["O", 0.3115, 0.3133, 0.7099], ["O", 0.842, 0.4547, 0.7901], ["O", 0.7764, 0.947, 0.6871], ["O", 0.2342, 0.4357, 0.3573], ["O", 0.2674, 0.0424, 0.6776], ["O", 0.2557, 0.9319, 0.4348], ["O", 0.7037, 0.6488, 0.217], ["Zr", 0.6126, 0.4941, 0.1303], ["Ta", 0.6482, 0.7856, 0.3168], ["Ta", 0.5549, 0.557, 0.5683], ["O", 0.7375, 0.2073, 0.1786], ["O", 0.9597, 0.2309, 0.0844], ["O", 0.2279, 0.7235, 0.9987], ["Zr", 0.8075, 0.5596, 0.3718], ["O", 0.761, 0.9175, 0.2492], ["Zr", 0.3871, 0.7934, 0.0906], ["Zr", 0.674, 0.0198, 0.5326], ["O", 0.5907, 0.8803, 0.4467], ["O", 0.9498, 0.592, 0.5094], ["O", 0.1329, 0.8159, 0.7552], ["O", 0.2052, 0.6412, 0.2334], ["O", 0.3652, 0.944, 0.9444], ["O", 0.431, 0.3054, 0.4751], ["Zr", 0.3323, 0.1133, 0.0131], ["Ta", 0.1909, 0.0213, 0.2908], ["O", 0.7146, 0.4192, 0.2775], ["O", 0.454, 0.1364, 0.8557], ["O", 0.6542, 0.605, 0.9605], ["Ta", 0.1564, 0.1742, 0.7205], ["O", 0.5371, 0.8655, 0.1867], ["O", 0.5894, 0.1276, 0.3714], ["O", 0.3043, 0.152, 0.3348], ["O", 0.1463, 0.4804, 0.5662], ["O", 0.5933, 0.6777, 0.6877], ["Ta", 0.1872, 0.8561, 0.58], ["O", 0.9172, 0.3517, 0.6032], ["O", 0.0127, 0.0989, 0.67], ["O", 0.9263, 0.6722, 0.7636], ["O", 0.5626, 0.3793, 0.9943], ["O", 0.8355, 0.0371, 0.4472], ["O", 0.4518, 0.7304, 0.9213], ["Zr", 0.7133, 0.0613, 0.8306], ["O", 0.1377, 0.5621, 0.806], ["Zr", 0.9412, 0.8564, 0.7801], ["O", 0.9719, 0.6497, 0.0491], ["Zr", 0.3022, 0.4985, 0.1902], ["O", 0.8056, 0.4508, 0.0623], ["O", 0.9326, 0.2784, 0.344], ["O", 0.8891, 0.0592, 0.8778], ["O", 0.0242, 0.7503, 0.3076], ["Zr", 0.4944, 0.3237, 0.8397], ["Zr", 0.6421, 0.0524, 0.1768], ["Zr", 0.9947, 0.5155, 0.6754], ["Ta", 0.6105, 0.7397, 0.8504], ["O", 0.0246, 0.9519, 0.1868], ["Ta", 0.4582, 0.2288, 0.3227], ["O", 0.1607, 0.1068, 0.8917], ["O", 0.3549, 0.8267, 0.6979], ["O", 0.6724, 0.0336, 0.0056], ["O", 0.332, 0.2918, 0.955], ["Zr", 0.9434, 0.1858, 0.5], ["O", 0.1886, 0.4525, 0.0465], ["Zr", 0.8444, 0.5921, 0.9334], ["O", 0.6788, 0.2456, 0.8074]]}, "run_times": ["r²SCAN and HSE06 on the channel's crystal in our DFT code (8 atoms): 8 s on 16 vCPUs (Intel Xeon).", "melt, quench and vibrations of the glass with PET-MAD, 6 runs (96 atoms): 2,016 to 2,925 s each on 4 vCPUs (AMD EPYC).", "r²SCAN relaxation of the glass in our DFT code, 6 runs (96 atoms): 234 to 653 s each on 16 vCPUs (AMD EPYC, Intel Xeon).", "levels of the glass in our DFT code, once with HSE06 and twice with dielectric-dependent PBE0, 6 runs (96 atoms): 194 to 673 s each on 16 vCPUs (AMD EPYC, Intel Xeon).", "melt and quench of the insulator on the channel with PET-MAD, 10 runs (276 atoms): 805 to 3,908 s each on 16 vCPUs (AMD EPYC, Intel Xeon).", "r²SCAN relaxation of the stack in our DFT code, 10 runs (372 atoms): 192 to 626 s each on 16 vCPUs (AMD EPYC, Intel Xeon)."]}